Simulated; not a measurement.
{"formula": "ZnPdPt2O6", "space_group": "Cmmm", "property": "surface energy and band edges", "of": {"face": "(0 2 1)", "termination": "2 O, with O at 0.15 Å beneath it as cut"}, "method": {"name": "r²SCAN on a slab, with HSE06 for the band edges that are marked so", "program": "dft", "known_error": "In our tests on ten faces, ionisation energies were on average 0.4 eV off in HSE06 and 0.8 in r²SCAN, and up to 1.1 and 1.7 too low (MgO), and seven faces' affinities 0.3 and 0.4 eV off on average, and up to 0.9 and 1.2; the surface energy is untested."}, "notes": ["The band edges are the crystal's own, and leave out the face's states in the gap.", "The cut breaks 9.6 Pt–O (2.01 Å) and 4.8 Zn–O (2.17 Å) bonds per nm², for the two new faces together.", "The slab is bare and stoichiometric. A learned potential (PET-OMat) chose its cut and starting positions, from which r²SCAN relaxed it, with its middle held. A reconstruction may have been missed.", "The values leave out spin–orbit coupling.", "The remaining notes are on the crystal's structure and ground state.", "The gap of an oxide of Zn, Cd, In or tetravalent Sn in r²SCAN is often half the real one."], "structure": {"cell": {"a": 7.097, "b": 9.95, "c": 3.156}, "sites": [["Zn", "2a", 0, 0, 0], ["Pd", "2b", 0.5, 0, 0], ["Pt", "4f", 0.25, 0.25, 0.5], ["O", "4j", 0, 0.1494, 0.5], ["O", "8p", 0.2108, 0.3719, 0]], "relaxed_in": "r²SCAN", "starting_structure": "a calculated one, made by putting other elements into a structure from the Materials Project or the Crystallography Open Database and relaxing it with the learned potential PET-OMat", "slab": {"atoms": 60, "thickness_A": 16.0, "surface_cell": {"a": 6.88, "b": 6.88, "gamma": 117.9}}}, "values": {"surface_energy_J_per_m2": 1.43, "ionisation_energy_eV": 6.09, "electron_affinity_eV": 5.09, "ionisation_energy_hse06_eV": 6.78, "electron_affinity_hse06_eV": 4.6, "gap_at_face_eV": 0.47, "empty_surface_states_below_conduction_bottom_eV": 0.53, "tensile_surface_stress_averaged_over_directions_N_per_m": 2.0, "outer_atoms_move_out_from_slab_middle_A": {"O": 0.05}}, "ground_state": {"method": "r²SCAN", "program": "dft", "energy_above_hull_meV_per_atom": 0, "magnetic_order": "none"}, "run_times": {"this_property": ["The learned potential PET-OMat, first guess at the structure, which DFT may not use (10 atoms): 9 s on 4 vCPUs (Intel Xeon).", "The learned potential PET-OMat, screening and relaxations of candidate slabs, 3 runs (at most 128 atoms): from 1.7 min (1 face) to 9.3 min (13 faces) on 16 vCPUs (AMD EPYC), summing to 13 min.", "r²SCAN relaxation in a fixed cell (40 atoms, 9 k-points, cell with vacuum, 6 steps): 53 s on 4 vCPUs (Intel Xeon Platinum 8488C).", "r²SCAN single point, 3 runs: from 7 s (10 atoms, 325 k-points) to 57 s (40 atoms, 25 k-points, cell with vacuum) on 4 vCPUs, summing to 1.9 min.", "r²SCAN relaxation in a fixed cell, 5 runs (cell with vacuum): from 25 s (60 atoms, 9 k-points, 5 steps) to 2.4 min (80 atoms, 16 k-points, 6 steps) on 16 vCPUs (Intel Xeon), summing to 5.8 min.", "r²SCAN single point, 10 runs: from 5 s (20 atoms, 150 k-points) to 2.5 min (40 atoms, 162 k-points, cell with vacuum) on 16 vCPUs, summing to 9.0 min.", "r²SCAN single point, 3 runs: from 11 s (10 atoms, 140 k-points) to 41 s (40 atoms, 9 k-points, cell with vacuum) on 4 vCPUs (Intel Xeon), summing to 79 s.", "r²SCAN single point with band energies, 3 runs (cell with vacuum): from 59 s (60 atoms, 25 k-points, bands at 13 k-points) to 1.8 min (80 atoms, 25 k-points, bands at 20 k-points) on 16 vCPUs (Intel Xeon), summing to 4.5 min.", "r²SCAN single point with band energies, 2 runs (10 atoms, bands at 1 k-point): 8 s (105 k-points) and 10 s (150 k-points) on 4 vCPUs (Intel Xeon).", "HSE06 single point with band energies (10 atoms, 150 k-points, bands at 3 k-points): 13 s on 16 vCPUs (Intel Xeon 6975P-C).", "HSE06 single point, 3 runs (9 k-points, cell with vacuum): from 85 s (40 atoms) to 3.0 min (60 atoms) on 16 vCPUs (Intel Xeon), summing to 6.8 min.", "Together these used 11 vCPU-hours.", "These runs were for 4 cuts of its faces together."]}}